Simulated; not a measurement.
{"formula": "Ba2Cr2OSe2F2", "space_group": "I4/mmm", "property": "magnetic ground state among collinear orders", "method": {"name": "r²SCAN", "program": "dft", "known_error": "On oxides and halides that come out as metals without a U in our tests, it told rightly whether a magnet has a net moment or is an antiferromagnet in 25 of 44, and gave moments to 32 of 38 that have no magnetic order. Its competing phases and elements may have used one too. Put on one zero, their energies agreed within 0.13 meV per atom in nine of ten, but about one magnetic run in fifty ended in another state."}, "notes": ["The moments are spins alone, and a site's is that within a sphere whose radius is about 0.4 of its atom's shortest bond.", "Without a U, r²SCAN can turn an insulating oxide or halide with moments into a metal.", "r²SCAN can give a metal moments that are too large, or that the real one lacks, and can choose the wrong order.", "r²SCAN puts the magnetic metals Cr, Fe and Co too low in energy beside many of their compounds, so this crystal's energy above the hull may be too high."], "caution": "Some of these results are doubtful; see the notes after them.", "structure": {"cell": {"a": 4.17, "c": 20.024}, "sites": [["Ba", "4e", 0, 0, 0.1705], ["Cr", "4c", 0, 0.5, 0], ["O", "2a", 0, 0, 0], ["Se", "4e", 0, 0, 0.4099], ["F", "4d", 0, 0.5, 0.25]], "relaxed_in": "r²SCAN", "starting_structure": "a calculated one from the Open Quantum Materials Database"}, "values": {"magnetic_order": "antiferromagnetic", "kind_of_order_is_decided_in_this_method": true, "net_moment_μB_per_formula_unit": 0.0, "site_moments_μB": {"Cr": [3.03, -3.03]}, "list_of_orders": [{"order": "the ground state's order (spins opposed in all of the Cr–Cr pairs at 2.99 Å, none at 4.22 Å and all at 9.81 Å)", "energy_meV_per_magnetic_atom": -137}, {"order": "spins opposed in all of the Cr–Cr pairs at 2.99 Å, none at 4.22 Å and none at 9.81 Å", "energy_meV_per_magnetic_atom": -136}, {"order": "spins opposed in half of the Cr–Cr pairs at 2.99 Å, half at 4.22 Å and half at 9.81 Å", "energy_meV_per_magnetic_atom": -82}, {"order": "spins opposed in half of the Cr–Cr pairs at 2.99 Å, all at 4.22 Å and all at 9.81 Å", "energy_meV_per_magnetic_atom": -46}, {"order": "parallel spins", "energy_meV_per_magnetic_atom": 0}]}, "ground_state": {"method": "r²SCAN", "program": "dft", "energy_above_hull_meV_per_atom": 52}, "notes_on_the_results": {"notes": ["By their coarse meshes of k-points, the list's energies can be several meV off.", "Spins are opposed in all of the Cr–Cr pairs at 2.95 Å and in none at 4.17 Å. The spins form alternating (101) layers, 2.0 Å apart. The pairs that O bridges at over 140° are Cr–O–Cr at 4.17 Å (180°), all parallel.", "This is the lowest state found from eight collinear starts. The list's distances and energies, per Cr, are from rougher runs with fewer k-points, on the structure relaxed from parallel spins. With the two compared states relaxed and with the full k-points, this state lies 150 meV per Cr below parallel spins. The list leaves out further states, from −56 up."]}}